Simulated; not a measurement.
{"formula": "C13H17NO4S", "space_group": "P2_1", "property": "refractive index and optical absorption", "method": {"name": "r²SCAN+rVV10 by independent particles, moved to HSE06's gap, without excitons, local fields, phonons or spin–orbit coupling", "program": "dft", "known_error": "In our tests on three crystals of molecules or rare-gas atoms the refractive index was 6 to 9% too high, partly because their relaxed cells are denser than the measured ones."}, "notes": ["Local fields, which are strong in a molecule or a molecular ion, would lower the index most along its bonds, and can halve the birefringence, though they hardly changed a carbonate's.", "The onsets rest on HSE06's gap, which is too narrow in such crystals, and leave out excitons, which lower a real edge and so take back much of that error, or reverse it. In our two tests, that gap lay 0.3 and 0.4 eV above the measured edge of absorption.", "Coordinates of k are in the reciprocal axes of the conventional cell.", "The remaining notes are on the crystal's structure and ground state.", "In a crystal of molecules, the gap in r²SCAN+rVV10 was typically 35 to 45% narrower than by G₀W₀ in our tests."], "structure": {"cell": {"a": 8.61, "b": 8.773, "c": 9.468, "beta": 115.36}, "sites": [["C", "2a", 0.0218, 0.0038, 0.1223], ["C", "2a", 0.0962, 0.9606, 0.0235], ["C", "2a", 0.1249, 0.057, 0.2726], ["C", "2a", 0.1324, 0.6403, 0.3889], ["C", "2a", 0.1498, 0.4766, 0.4435], ["C", "2a", 0.2551, 0.4135, 0.0578], ["C", "2a", 0.2739, 0.9669, 0.0783], ["C", "2a", 0.3021, 0.0591, 0.326], ["C", "2a", 0.3281, 0.4251, 0.5544], ["C", "2a", 0.3528, 0.3432, 0.7024], ["C", "2a", 0.3794, 0.0123, 0.2303], ["C", "2a", 0.4296, 0.5, 0.7112], ["C", "2a", 0.4623, 0.2032, 0.7585], ["H", "2a", 0.0194, 0.9186, 0.9067], ["H", "2a", 0.0105, 0.6588, 0.2872], ["H", "2a", 0.0657, 0.0919, 0.3482], ["H", "2a", 0.0592, 0.4592, 0.4946], ["H", "2a", 0.1039, 0.4021, 0.3411], ["H", "2a", 0.2056, 0.2983, 0.0548], ["H", "2a", 0.2386, 0.3435, 0.7243], ["H", "2a", 0.2376, 0.6795, 0.3625], ["H", "2a", 0.2632, 0.4732, 0.1619], ["H", "2a", 0.2688, 0.5886, 0.8108], ["H", "2a", 0.33, 0.9314, 0.0008], ["H", "2a", 0.3818, 0.0949, 0.4448], ["H", "2a", 0.3828, 0.4082, 0.0608], ["H", "2a", 0.388, 0.1016, 0.7037], ["H", "2a", 0.4078, 0.3853, 0.4989], ["H", "2a", 0.4272, 0.7089, 0.2691], ["H", "2a", 0.5108, 0.1893, 0.8851], ["O", "2a", 0.121, 0.7425, 0.5061], ["O", "2a", 0.1507, 0.4954, 0.9186], ["O", "2a", 0.2334, 0.8808, 0.7438], ["O", "2a", 0.4248, 0.8163, 0.6159], ["N", "2a", 0.3488, 0.6208, 0.7618], ["S", "2a", 0.2911, 0.776, 0.6607]], "relaxed_in": "r²SCAN+rVV10", "starting_structure": "a measured one from the Crystallography Open Database"}, "values": {"refractive_index_at_long_wavelengths": 1.67, "electronic_permittivity": 2.78, "refractive_index_at_589_nm": 1.69, "refractive_index_at_589_nm_by_polarisation": {"along b": 1.6, "at 8° from c": 1.71, "nearly perpendicular to the bc plane": 1.76}, "birefringence_at_long_wavelengths": 0.144, "birefringence_at_589_nm": 0.163, "abbe_number": 36, "onset_of_direct_absorption_at_1_per_μm_eV": 5.29, "onset_above_band_gap_eV": 0.01, "onset_of_direct_absorption_at_10_per_μm_eV": 5.29, "direct_absorption_at_589_nm_per_μm": 0, "efficiency_of_an_ideal_solar_cell_0.5_μm_thick_by_direct_absorption_percent": 0.0}, "ground_state": {"method": "r²SCAN+rVV10", "program": "dft", "energy_above_hull_meV_per_atom": 227, "magnetic_order": "none"}, "notes_on_the_results": {"notes": ["Every transition is moved up by 0.86 eV, which makes the least direct gap 5.29 eV, as in HSE06. That is also its band gap, to within 0.02 eV.", "The transition across r²SCAN+rVV10's least direct gap, at the zone-boundary point k = (0.5, 0, 0), is weak: its Kane energy 2|p|²/m is 0.92 eV, as a mean over polarisations. The first transition at that point whose mean Kane energy is 1 eV or more lies 0.41 eV higher. But absorption is strong just above that gap, so the transition across the least direct gap doesn't describe the edge.", "The polarisations' onsets lie close together: their spread, from where one reaches 1 per μm to where all do, is 0.04 eV.", "Up to 12 eV, the mean ε₂, smoothed by 0.1 eV, has peaks of 3.9 at 5.7 eV, 2.7 at 6.3 eV and 2.5 at 6.5 eV.", "The remaining notes are on the crystal's structure and ground state.", "Its volume ends 5% smaller than in the measured structure from which it began. The calculation leaves out thermal and zero-point expansion."]}, "run_times": {"this_property": ["HSE06 single point with band energies (72 atoms, 12 k-points, bands at 6 k-points): 37 s on 32 vCPUs (Intel Xeon).", "r²SCAN+rVV10 single point with independent-particle optics (72 atoms, 36 k-points, 268 bands, k·p interpolation between the k-points): 42 s on 16 vCPUs (AMD EPYC).", "r²SCAN+rVV10 single point with independent-particle optics (72 atoms, 36 k-points, 1 k-point for the optics, 105 empty bands): 78 s on 16 vCPUs (Intel Xeon).", "Together these used 52 vCPU-minutes."]}}